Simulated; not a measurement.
{"formula": "Cu2HgSiSe3S", "space_group": "Cm", "property": "lattice thermal conductivity", "of": {"temperature_K": 300}, "method": {"name": "the phonons' Boltzmann equation with three-phonon, four-phonon and isotope scattering, and wave-like tunnelling between branches, on forces from r²SCAN", "program": "The DFT code, phono3py 4.13 and FourPhonon 1.3, with our own scripts for the force constants", "known_error": "In our test of r²SCAN near 300 K on 7 crystals with such strongly damped phonons, it was typically a factor of 1.4 from the measured value, and mostly too low."}, "notes": ["Se and S are ordered here on sites with like surroundings, over which a real sample may mix them at random. The conductivity is the ordered model's. Scattering by disorder is left out, so the disordered alloy's may be several times lower, above all where it mixes unlike masses.", "The conductivity is a mean over directions, for the perfect lattice as it is at 0 K, whether or not that survives to this temperature.", "The force constants were fitted to the forces in 178 randomly displaced supercells, with Born charges found by perturbation theory with r²SCAN.", "The strongest bonds set the cubic forces' share, which says little of a loosely held atom.", "The carriers' medians are weighted by the heat that each mode carries, and that of the free path needn't be the product of the other two. These medians follow whichever modes still carry the heat, so more scattering can raise them.", "Branches are counted from the lowest at each wavevector.", "The phonons' mesh has 1,458 wavevectors, and a listed mode's share of the heat is that of all its equivalent wavevectors together. The modes nearest Γ also stand for the longer waves that the mesh misses, so their shares, and those of the lowest frequencies, depend on the mesh. The four-phonon rates are sampled at random, so the lifetime and share of a mode that is scattered mostly that way can be far off.", "Tunnelling between branches is in the conductivity, and is left out of the shares of the heat and of the medians.", "The grains' walls are taken to scatter every phonon. The values by axis within one grain have the bulk crystal's tunnelling.", "An element's sites are numbered in the order in which the structure lists them.", "Wavevectors q are in the reciprocal axes of the conventional cell.", "The values leave out spin–orbit coupling.", "The remaining notes are on the crystal's structure and ground state.", "r²SCAN puts Cu's and Ag's filled d levels too high, so such a compound's gap is typically 0.6 to 1.1 eV too narrow, and can close."], "caution": "Some of these results are doubtful; see the notes after them.", "values": {"conductivity_W_per_m_K": 1.2, "conductivity_by_axis_W_per_m_K": {"a": 1.4, "b": 1.3, "c": 1.2}, "principal_conductivities_W_per_m_K": [1.0, 1.3, 1.4], "isotopically_pure_conductivity_W_per_m_K": 1.3, "conductivity_in_100_nm_grains_W_per_m_K": 0.8, "conductivity_by_axis_within_one_100_nm_grain_W_per_m_K": {"a": 0.88, "b": 0.86, "c": 0.75}, "frequency_below_which_heat_is_carried_in_100_nm_grains_cm-1": {"50%": 34, "90%": 88}, "percent_of_heat_by_the_lowest_three_branches_in_100_nm_grains": 57, "lattice_thermal_diffusivity_mm2_per_s": 0.7, "isochoric_heat_capacity_MJ_per_m3_K": 1.77, "heat_carriers": {"median_free_path_nm": 53, "median_speed_km_per_s": 1.8, "median_lifetime_ps": 27, "percent_of_heat_capacity_that_carries_half_the_heat": 0.28}, "frequency_below_which_heat_is_carried_cm-1": {"50%": 23, "90%": 78}, "percent_of_heat_by_frequency_cm-1": {"0 to 10": 4, "10 to 20": 39, "20 to 30": 22, "30 to 40": 6, "40 to 50": 5, "50 to 60": 7, "60 to 70": 4, "70 to 80": 3, "80 to 90": 4, "90 to 100": 1, "over 100": 4}, "percent_of_heat_by_branch": {"1": 30, "2": 32, "3": 11, "4": 6, "5": 7, "6": 3, "7 to 24": 12}, "modes_that_carry_the_most_heat": [{"branch": 2, "at": "q = (0, 1/9, 0)", "equivalent_wavevectors": 2, "frequency_cm-1": 12, "speed_km_per_s": 2.5, "lifetime_ps": 190, "percent_of_heat": 5.3}, {"branch": 1, "at": "q = (1/9, 1/9, −1/9)", "equivalent_wavevectors": 4, "frequency_cm-1": 13, "speed_km_per_s": 2.1, "lifetime_ps": 92, "percent_of_heat": 3.6}, {"branch": 2, "at": "q = (1/9, 0, 0)", "equivalent_wavevectors": 2, "frequency_cm-1": 11, "speed_km_per_s": 1.9, "lifetime_ps": 170, "percent_of_heat": 3.4}, {"branch": 2, "at": "q = (1/9, 1/9, 0)", "equivalent_wavevectors": 4, "frequency_cm-1": 18, "speed_km_per_s": 2.2, "lifetime_ps": 68, "percent_of_heat": 3.0}, {"branch": 1, "at": "q = (1/9, 1/9, 0)", "equivalent_wavevectors": 4, "frequency_cm-1": 13, "speed_km_per_s": 2.1, "lifetime_ps": 76, "percent_of_heat": 3.0}, {"branch": 1, "at": "q = (1/9, 0, 0)", "equivalent_wavevectors": 2, "frequency_cm-1": 10, "speed_km_per_s": 1.9, "lifetime_ps": 140, "percent_of_heat": 2.9}, {"branch": 1, "at": "q = (1/9, 0, −1/9)", "equivalent_wavevectors": 2, "frequency_cm-1": 10, "speed_km_per_s": 1.8, "lifetime_ps": 140, "percent_of_heat": 2.6}, {"branch": 2, "at": "q = (1/9, 0, −1/9)", "equivalent_wavevectors": 2, "frequency_cm-1": 11, "speed_km_per_s": 1.9, "lifetime_ps": 120, "percent_of_heat": 2.5}], "heat_capacity_weighted_anharmonic_linewidth_percent_of_frequency": 4.1, "cubic_forces_at_classical_thermal_displacements_percent_of_harmonic": 23, "four_phonon_percent_of_heat_carrying_phonons_scattering": 22, "tunnelling_percent_of_conductivity": 8}, "structure": {"cell": {"a": 8.026, "b": 8.051, "c": 6.669, "beta": 126.51}, "sites": [["Cu", "4b", 0, 0.2351, 0], ["Hg", "2a", 0.501, 0, 0.4883], ["Si", "2a", 1.0006, 0, 0.4774], ["Se", "2a", 0.6435, 0, 0.2122], ["Se", "4b", 0.1289, 0.2204, 0.7511], ["S", "2a", 0.0912, 0, 0.2314]], "relaxed_in": "r²SCAN", "starting_structure": "a calculated one from the Open Quantum Materials Database"}, "ground_state": {"method": "r²SCAN", "program": "dft", "energy_above_hull_meV_per_atom": 11, "magnetic_order": "none"}, "notes_on_the_results": {"notes": ["The direction of the lowest principal value lies 3° from the normal to a and b.", "The conductivity would be 38% higher without four-phonon scattering, and 1% lower in the relaxation-time approximation.", "Our own correction for the longest sound waves, which phono3py's mesh samples poorly, gives 16% of the conductivity.", "Tunnelling isn't calculated again for the mean values without four-phonon scattering, with one isotope of each element and in grains, but is held at 0.10 W/(m K).", "By the fitted force constants, the lowest optical mode at Γ is 34 cm⁻¹, moving the atoms mostly along a, with 53% of its kinetic energy on Hg, 23% on Se (19% on Se2) and 23% on Cu; and the lowest mode of the waves that double the cell, at q = (0, 0, 1/2), is 29 cm⁻¹, moving the atoms mostly along a, with 82% of its kinetic energy on Hg. Under 40 cm⁻¹ the fit can be off by tens of cm⁻¹, and can hide a weak instability.", "At 300 K its phonons are strongly damped. Heat then also shifts their frequencies, which is left out, and can change the value by a third or more.", "A separate calculation of its harmonic spectrum, by frozen waves, found no imaginary mode at its own wavevectors."]}, "run_times": {"this_property": ["Drawing of randomly displaced supercells: 1 s on 4 vCPUs (Intel Xeon).", "r²SCAN single point, 182 runs: from 14 s (24 atoms, 32 k-points) to 96 s (40 atoms, 72 k-points) on 16 vCPUs (AMD EPYC), summing to 91 min.", "r²SCAN DFPT permittivity and Born charges with their ground state (8 atoms, 245 k-points, further k-points of its own for the field's response): 2.2 min on 16 vCPUs (AMD EPYC).", "phono3py and FourPhonon, phonon Boltzmann transport with three-phonon scattering and randomly sampled four-phonon processes, after a fit of force constants to given forces (8 atoms, 1,458 three-phonon q-points): 4.4 min on 16 vCPUs (AMD EPYC).", "Together these used 26 vCPU-hours."]}}